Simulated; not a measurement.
{"formula": "Bi4Ta2O11", "space_group": "P-1", "property": "point defect", "of": {"defect": "interstitial H"}, "method": {"name": "r²SCAN supercell at one k-point, searched from several starting structures in PBEsol, corrected for its size, and set against HSE06's band edges", "program": "VASP 6.6.1, with our DFT code for the band edges and the permittivity, and pydefect 0.10.1 for the correction", "known_error": "Hydrogen's levels were 0.07 eV from measured ones on average in eight semiconductors, though in wide gaps it came out deep where a shallow state is also seen; formation energies were 0.5 eV off for Schottky and Frenkel pairs, nearly all in halides, and a like calculation of neutral oxygen vacancies was 0.8 eV off."}, "notes": ["Charges from +1 to −1 were calculated, in a supercell of 68 atoms whose images lie 10.1 Å apart. There, at one mean-value k-point, away from Γ, VASP relaxed eleven defect structures with PBEsol, and then, with r²SCAN, the best at each charge that the defect held. A relaxation stops, often at its first step in the second functional, once it is predicted to gain under 4 meV more in the first or 8 meV in the second, and that gain is counted. One that runs out of steps may have up to 50 meV left. The size correction (after Kumagai and Oba) uses a static permittivity of 33 to 89 by axis.", "Only its likeliest places were calculated, so a lower one may have been missed. Only the nearest neighbours are listed, so longer bonds may be left out. In such a compound of Bi and Ta, HSE06's gap may be too wide as well as too narrow, and the levels' depths err with it. The edges' error also passes into the formation energies of charged states, and of those with a shallow or localised carrier.", "The remaining notes are on the crystal's structure and ground state.", "With spin–orbit coupling a gap in r²SCAN is usually too narrow, so it needn't be nearer the real one than the gap without."], "caution": "The crystal's structure or ground state is in some doubt; see the notes after the results.", "values": {"host_band_gap_eV": 4.06, "stable_charges": [1, -1], "transition_levels": [{"charges": "+1/-1", "above_valence_band_eV": 3.17, "below_conduction_band_eV": 0.88}], "formation_energy_with_fermi_level_at_valence_band_top_eV": {"+1": -1.83, "0": 1.7, "-1": 4.52}, "formation_energy_with_fermi_level_in_mid_gap_eV": 0.2, "growth_for_these_energies": {"favours_the_defect": "most", "chemical_potentials_from_elements_at_0_K_eV": {"H": -0.71}, "in_equilibrium_with": ["H₂ gas at 1000 K and 1 bar"]}, "capture_of_a_carrier": {"charge_before": -1, "captures": "hole", "zero_phonon_line_eV": 2.82, "relaxation_energy_eV": 2.14, "mean_phonon_energy_meV": null, "huang_rhys_factor": null, "classical_barrier_to_nonradiative_capture_eV": null, "emission_peak_if_radiative_eV": null, "emission_width_at_300_K_eV": null}}, "structure": {"cell": {"a": 6.613, "b": 7.668, "c": 9.942, "alpha": 79.01, "beta": 89.57, "gamma": 89.87}, "sites": [["Bi", "2i", 0.0679, 0.0488, 0.3169], ["Bi", "2i", 0.1096, 0.5459, 0.3317], ["Bi", "2i", 0.2491, 0.8732, 0.023], ["Bi", "2i", 0.2644, 0.3749, 0.0196], ["Ta", "2i", 0.4105, 0.2024, 0.6906], ["Ta", "2i", 0.4155, 0.703, 0.6865], ["O", "2i", 0.0408, 0.0875, 0.1049], ["O", "2i", 0.0947, 0.6131, 0.118], ["O", "2i", 0.1316, 0.2576, 0.651], ["O", "2i", 0.1315, 0.6565, 0.673], ["O", "2i", 0.2832, 0.2691, 0.2623], ["O", "2i", 0.2862, 0.8542, 0.2629], ["O", "2i", 0.3428, 0.9464, 0.713], ["O", "2i", 0.3884, 0.1754, 0.8947], ["O", "2i", 0.4123, 0.6335, 0.9014], ["O", "2i", 0.4821, 0.4537, 0.685], ["O", "2i", 0.4941, 0.7823, 0.4998]], "relaxed_in": "r²SCAN", "starting_structure": "a calculated one from the Materials Project"}, "ground_state": {"method": "r²SCAN", "program": "our DFT code", "energy_above_hull_meV_per_atom": 0, "magnetic_order": "none"}, "notes_on_the_results": {"notes": ["Aligned by the mean electrostatic potential, HSE06's valence-band top lies 0.52 eV below r²SCAN's, and its conduction-band bottom 0.25 eV above r²SCAN's, whose gap is 3.29 eV with the supercell's settings. These values leave out spin–orbit coupling, which narrows the ground state's gap by 0.38 eV. Unless it is said below, a deep level stays put while those edges move, so its depth changes by that edge's shift.", "The level (+1/−1) takes more than one electron at once (negative U), and there the charge 0 lies 0.35 eV higher.", "At a charge of +1, it has 1 O at 1.00 Å. At a charge of −1, it has 1 Bi at 1.93 Å.", "At a charge of −1 the defect can capture a hole from the valence-band top, which frees 2.82 eV. The atoms then rearrange, by 8.4 amu^½ Å in mass-weighted distance, and give 2.14 eV to phonons, so the emission peaks at 0.68 eV. Of that relaxation, 0.29 eV is the correction for the cell's size, mostly for the ions' polarisation beyond it. The motion and its forces are only those within the cell. An atom moves by 1.5 Å or more, so that distance is too long if a like site lies nearer. By the forces that set off that motion, the phonons' mean energy is 25 meV, and so the Huang–Rhys factor is 85. That makes the band 0.55 eV wide at half its height in the cold, and 0.81 eV at 300 K. The two states' parabolas cross 0.05 eV up, which is the classical barrier to capture without light. Any error in HSE06's gap passes into these energies. This capture is at the level (0/−1), 2.82 eV above the valence-band top and 1.24 eV below the conduction-band bottom. That isn't among the levels above, since the state at a charge of 0 misses being stable by 0.35 eV where it comes nearest. In that state, with one unpaired electron and 58% of the atoms' spin on two Bi, it has 1 O at 1.00 Å. One pair of parabolas doesn't describe so long a move, so the phonons' energy, the Huang–Rhys factor and the barrier can't be trusted. By these energies so much of what the capture frees goes to phonons that it would hardly give light, so its peak and width are only for information. The hole is taken from its band's edge, though by this method it first traps itself in this crystal, by 0.60 eV, which would lower the zero-phonon line by as much. In our tests in GaN, this method's emission peaks were 0.15 to 0.9 eV too low.", "H₂ is taken as no richer than at 1000 K and 1 bar, and all else is at 0 K. Steam and hydrogen's other gaseous compounds are counted only as solids at 0 K, so in a crystal that hydrogen reduces easily the true formation energy is higher. With the Fermi level less than 1.83 eV above the valence-band top its energy is below zero, so it would form until it had pushed the Fermi level back.", "The remaining notes are on the crystal's structure and ground state.", "The ground state's band edges weren't searched for again with spin–orbit coupling, so its gap with that may be too wide.", "Without spin–orbit coupling, a wide gap in r²SCAN of an oxide of Bi is typically within about 10% of the measured edge of absorption."]}, "run_times": {"this_property": ["Our DFT code, r²SCAN single point (34 atoms, 18 k-points): 9 s on 16 vCPUs (AMD EPYC).", "Our DFT code, HSE06 single point with band energies (34 atoms, 18 k-points, bands at 2 k-points): 4.4 min on 16 vCPUs (AMD EPYC).", "Our DFT code, r²SCAN single point with band energies (34 atoms, 48 k-points, bands at 4 k-points): 16 s on 16 vCPUs (AMD EPYC).", "Our DFT code, r²SCAN DFPT Γ-point phonons, permittivity and Born charges with their ground state (34 atoms, 18 k-points, further k-points of its own for the field's response): 2.5 min on 16 vCPUs (AMD EPYC).", "pydefect, finite-size charge corrections, 14 runs: 2 to 3 s each on 4 vCPUs, summing to 34 s.", "Its runs, timed or not, include those on the perfect crystal, and any on an element, but not those behind its hull of competing phases."]}}